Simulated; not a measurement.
{"formula": "CS2", "space_group": "Cmce", "property": "band gap", "method": {"name": "HSE06, without phonons or spin–orbit coupling, but for the values that name the coupling", "program": "dft", "known_error": ""}, "notes": ["Coordinates of k are in the reciprocal axes of the conventional cell."], "structure": {"cell": {"a": 6.128, "b": 5.362, "c": 9.218}, "sites": [["C", "4a", 0, 0, 0], ["S", "8f", 0, 0.1989, 0.1225]], "relaxed_in": "r²SCAN+rVV10", "starting_structure": "a calculated one from the Materials Project"}, "values": {"band_gap_eV": 3.85, "gap_type": "direct", "valence_top_at": "zone-boundary point k = (1, 0, 0)", "conduction_bottom_at": "zone-boundary point k = (1, 0, 0)", "least_direct_gap_eV": 3.85, "band_gap_with_spin_orbit_eV": 3.85}, "ground_state": {"method": "r²SCAN+rVV10", "program": "dft", "energy_above_hull_meV_per_atom": 309, "band_gap_eV": 3.17, "magnetic_order": "none"}, "notes_on_the_results": {"notes": ["Spin–orbit coupling doesn't change the gap in r²SCAN on this structure, and so is taken not to change HSE06's."]}, "run_times": {"this_property": ["HSE06 single point with band energies (6 atoms, 30 k-points, bands at 6 k-points): 5 s on 16 vCPUs (AMD EPYC).", "r²SCAN single point, 2 runs (6 atoms): 6 s (64 k-points) and 7 s (288 k-points) on 4 vCPUs (Intel Xeon).", "r²SCAN single point with band energies, 2 runs (6 atoms, 64 k-points): 4 s (bands at 19 k-points) and 12 s (bands at 91 k-points) on 4 vCPUs (Intel Xeon).", "r²SCAN+SOC single point with band energies (6 atoms, 64 k-points, with a search for the band edges over many further k-points): 8 s on 16 vCPUs (Intel Xeon).", "Together these used 5.4 vCPU-minutes.", "Of these, the runs added for a study of the band edges with spin–orbit coupling (methods run: r²SCAN, r²SCAN+SOC) used 4.1 vCPU-minutes.", "A calculation may also rest on runs that weren't added for it."]}}